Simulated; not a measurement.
{"formula": "Cu3NbO4", "space_group": "I-42m", "property": "Seebeck coefficient against doping and temperature", "of": {"carriers": "electrons"}, "method": {"name": "Boltzmann equation at a constant relaxation time, on HSE06's bands with spin–orbit coupling, as our own script fitted them to its levels and r²SCAN's", "program": "The DFT code and BoltzTraP2 26.3.1", "known_error": "In our tests on five undoped semimetals at 300 K, it had the wrong sign in two, and missed the measured coefficients by 8 to 79 μV/K, while it gave another, Fe₂VAl, a false gap of about 1 eV. In later tests with the DFT code on ScAs and WSi₂, whose bands overlap by over 1 eV, it had the right signs, and missed their small coefficients by up to 7 μV/K. In our tests on 16 doped crystals with gaps under 1 eV in r²SCAN, it missed 66 measured coefficients by 20 μV/K in the median, and nine in ten by under 70."}, "notes": ["BoltzTraP2 interpolated the bands from 102 k-points that symmetry leaves distinct, and misses further points near the edges by about 2 meV.", "Each mass is that of one parabolic band with as many electrons and the same conductivity or Seebeck coefficient.", "The values without an axis are for grains of all orientations side by side.", "While one sign of carrier conducts, the coefficient depends on how the relaxation time changes with energy, and not on its length. The second set of values has scattering in proportion to the density of states, which in doped crystals missed measurements by more, nearly always falling short, and sometimes had the wrong sign.", "The highest power factor is sought among the dopings of 10¹⁷ to 10²¹ per cm³ that give the coefficient the carriers' own sign, and leave the Fermi level within 0.5 eV of the gap.", "Doping only moves the Fermi level in the static crystal's bands, which is crude at 10²¹ per cm³. Phonon drag and polarons are left out, and whether the crystal can be so doped or so heated isn't calculated.", "The remaining notes are on the crystal's structure and ground state.", "r²SCAN binds monovalent Cu in oxides too weakly against divalent Cu and the metal, by about 0.1 eV for each Cu atom in our test against measurement. So it makes Cu₂O unstable against CuO and Cu, though the real one is stable.", "r²SCAN puts Cu's and Ag's filled d levels too high, so such a compound's gap is typically 0.8 to 1.5 eV too narrow, and can close."], "caution": "Some of these results are doubtful; see the notes after them.", "structure": {"cell": {"a": 4.65, "c": 9.142}, "sites": [["Cu", "2a", 0, 0, 0], ["Cu", "4d", 0, 0.5, 0.25], ["Nb", "2b", 0, 0, 0.5], ["O", "8i", 0.2347, 0.2347, 0.3816]], "relaxed_in": "r²SCAN", "starting_structure": "a calculated one from the Open Quantum Materials Database"}, "values": {"net_doping_per_cm3": [1e+18, 1e+19, 1e+20, 1e+21], "seebeck_coefficient_microvolt_per_K": {"300 K": [-411, -219, -70, null], "600 K": [-498, -302, -126, null], "900 K": [-550, -354, -169, null]}, "seebeck_coefficient_with_scattering_by_density_of_states_microvolt_per_K": {"300 K": [-365, -179, -46, null], "600 K": [-453, -259, -92, null], "900 K": [-504, -308, -129, null]}, "seebeck_coefficient_by_axis_microvolt_per_K": {"a": {"300 K": [-412, -220, -70, null], "600 K": [-499, -303, -127, null], "900 K": [-550, -354, -169, null]}, "c": {"300 K": [-409, -217, -69, null], "600 K": [-497, -301, -126, null], "900 K": [-548, -353, -168, null]}}, "conductivity_over_relaxation_time_1e18_per_ohm_m_s": {"300 K": [0.054, 0.54, 5.3, null], "600 K": [0.053, 0.53, 5.2, null], "900 K": [0.053, 0.52, 5.2, null]}, "conductivity_over_relaxation_time_by_axis_1e18_per_ohm_m_s": {"a": {"300 K": [0.053, 0.53, 5.3, null], "600 K": [0.053, 0.53, 5.2, null], "900 K": [0.053, 0.52, 5.2, null]}, "c": {"300 K": [0.055, 0.55, 5.3, null], "600 K": [0.054, 0.54, 5.3, null], "900 K": [0.053, 0.53, 5.2, null]}}, "undoped_seebeck_coefficient_microvolt_per_K": {"900 K": -669}, "undoped_seebeck_coefficient_with_scattering_by_density_of_states_microvolt_per_K": {"900 K": -724}, "undoped_seebeck_coefficient_by_axis_microvolt_per_K": {"a": {"900 K": -692}, "c": {"900 K": -626}}, "undoped_conductivity_over_relaxation_time_1e18_per_ohm_m_s": {"900 K": 0.0042}, "undoped_conductivity_over_relaxation_time_by_axis_1e18_per_ohm_m_s": {"a": {"900 K": 0.0042}, "c": {"900 K": 0.0044}}, "undoped_carriers_of_each_sign_per_cm3": {"900 K": 7.6e+16}, "fermi_level_above_the_conduction_band_bottom_eV": {"300 K": [-0.06, 0.01, 0.15, null], "600 K": [-0.17, -0.04, 0.13, null], "900 K": [-0.3, -0.12, 0.11, null]}, "conductivity_mass_in_electron_masses": {"300 K": [0.52, 0.52, 0.53, null], "600 K": [0.53, 0.53, 0.54, null], "900 K": [0.54, 0.54, 0.54, null]}, "seebeck_mass_in_electron_masses": {"300 K": [0.53, 0.52, 0.52, null], "600 K": [0.52, 0.52, 0.52, null], "900 K": [0.52, 0.52, 0.52, null]}, "highest_power_factor_over_relaxation_time_1e10_W_per_m_K2_s": {"300 K": 3.0, "600 K": 8.4, "900 K": 15}, "doping_at_that_power_factor_per_cm3": {"300 K": 3e+19, "600 K": 9e+19, "900 K": 2e+20}, "seebeck_coefficient_at_that_power_factor_microvolt_per_K": {"300 K": -138, "600 K": -131, "900 K": -134}, "gap_of_these_bands_eV": 1.35}, "ground_state": {"method": "r²SCAN", "program": "dft", "energy_above_hull_meV_per_atom": 206, "magnetic_order": "none"}, "notes_on_the_results": {"notes": ["The bands are r²SCAN's, corrected by a fit to HSE06's own levels at 56 k-points. Near the edges the fit misses a point that is left out of it by about 5 meV, on average.", "The bands have a gap of 1.35 eV, against an overlap of 0.03 eV in r²SCAN with spin–orbit coupling.", "Within 0.3 eV of their bottom, the conduction bands have minima at Γ (one valley).", "If the real crystal has a gap, even HSE06 may leave it too narrow or closed, since the structure was relaxed without one, which can move the bonds that set it.", "The undoped values hang on the gap, and the coefficient above all on the assumption that electrons and holes have the same relaxation time. At 900 K they hold only for a perfect crystal, since a real one's defects can outnumber so few carriers. At 900 K the coefficient can be tens of μV/K off, since the sums count no state over 18 kT from the Fermi level. At 300 and 600 K the gap is too wide for the sums to give them.", "A null Seebeck coefficient at one doping is where the Fermi level would lie over 0.5 eV beyond the gap, which wasn't calculated."]}, "run_times": {"this_property": ["r²SCAN+SOC single point with band energies, 5 runs (8 atoms, 600 k-points): from 7 s (bands at 8 k-points) to 22 s (bands at 13 k-points) on 16 vCPUs, summing to 56 s.", "Gaussian-process model of a hybrid's correction to the bands, 3 runs: 2 to 3 s each on 4 vCPUs (AMD EPYC), summing to 7 s.", "HSE06+SOC single point with band energies, 2 runs (8 atoms, 32 k-points, light settings): 77 s (bands at 20 k-points) and 1.9 min (bands at 28 k-points) on 16 vCPUs (Intel Xeon).", "BoltzTraP2, band interpolation and Boltzmann transport (8 atoms, 20 bands, 102 irreducible k-points): 16 s on 4 vCPUs (AMD EPYC).", "BoltzTraP2, band interpolation and search for valleys (8 atoms, 20 bands, 102 irreducible k-points): 5 s on 4 vCPUs (AMD EPYC).", "Together these used 68 vCPU-minutes."]}}